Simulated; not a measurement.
{"film": "amorphous In–Ga–Zn oxide (In:Ga:Zn = 1:2:1)", "defect": "an oxygen vacancy", "method": "Plane-wave PAW DFT in VASP 6.6.1, with the potentials In_d, Ga_d_GW, Zn, O and H, at 450 eV, in a periodic amorphous cell of about 72 metal atoms, made self-consistent at the one k-point (¼, ¼, ¼). Each run begins with a rough one in PBEsol, which in a charged cell gives a BRMIX warning, as it starts from neutral atoms. Every run is a single point at a structure that r²SCAN relaxed in our DFT code, in a cell that a learned potential had quenched. A defect's structure is a minimum from a search about one site. It needn't be the lowest there, nor its charge the stable one. The cell has one defect for about 100 O, and a uniform background cancels any charge. Its O are matched to the perfect film's by the least movement, which also names any vacant site, and a distance from the defect is from the nearest of that site and its H. r²SCAN and LAK are meta-GGAs, and HSE06 is a screened hybrid. A shift is a core electron's binding energy, as XPS sees it, less its element's mean in the perfect cell. An initial-state shift has no hole, and is that of the depth of r²SCAN's 1s level, for the metals too. A shift with the hole comes from the cost in total energy of taking an electron from one atom's O 1s, In 3d, Ga 2p or Zn 2p shell and out of the cell, while the valence electrons relax, without spin, and the atoms and the other core electrons are held. That cost less the 1s level's depth is set against its mean over eight O, or two atoms of that metal, drawn at random from the perfect cell, and the difference is added to the initial-state shift. A defect's cell is aligned with the perfect one on the levels of the half of the atoms that lie furthest from the defect. The atoms described are any hydroxyl's O, the nearest metal to any H on metal and, where electrons are trapped, the nearby metal or pair of metals whose spheres gain most s electrons in r²SCAN. Beside an H, those must also match the metals that hold the electrons in our DFT code. If that leaves no O or no metal, the most changed one is added, which is that within 4 Å whose 1s level the defect moves most, up or down. In, Ga and Zn count as bonded to O within 2.65, 2.35 and 2.5 Å, and to H within 2.45, 2.2 and 2.25, and H to O within 1.3.", "film's_making": "The film is modelled by 8 cubic, periodic and stoichiometric cells of 171 atoms, with no surface and no hydrogen of their own. A learned potential cooled each from a melt, at 10 K/ps from 1,900 to 700 K, at no pressure. r²SCAN relaxed the cells to zero pressure, though a cube keeps a shear stress of about 1 GPa, and aged them: it put a vacancy (neutral, and +2) or a proton at each O, or a hydride beside each metal atom, relaxed, undid that and relaxed again, and kept any form that was over 0.04 eV lower with no O–O or metal–metal bond. A wider search can still find lower ones. A sputtered or ALD film isn't made so, and its structure may differ.", "known_errors": "An initial-state shift can have the wrong sign beside a defect: in our first 450 or so defects, r²SCAN's hole added 0.4 to 1.0 eV at a hydroxyl, and took 0.3 to 1.0 eV from a metal with trapped electrons, 0.2 ± 0.1 from a hydride's metal and 0.1 ± 0.2 from an O beside a vacancy. Beside a charged defect that was alone, with no free carriers, the shifts would be roughly 0.2 eV higher for each positive charge and lower for each negative one, which can be 100% of them, and that isn't added. The few drawn atoms leave the zero of the shifts with a hole unsure by about 0.04 eV, or 8% of a shift of 0.5 eV. In five defects' cells, a cutoff of 600 eV or four k-points moved r²SCAN's shifts by at most 0.01 eV, or 2% of their mean size. Between gases, such shifts were within about 5% of those of PySCF with all electrons, though each metal had only two or three gases. No larger cell was tried, and no second code has repeated a film.", "lab_check": "Against hydroxyls' measured O 1s shifts in eight crystalline hydroxides and oxyhydroxides, r²SCAN's were 14% (0.16 eV) off on average, mostly too small, which passes our bar of 25%. LAK's and HSE06's were 12% off. In amorphous InGaZnO₄, ZnGa₂O₄ and ZnAl₂O₄, seven separations of O 1s from a metal's line, less the same in that metal's own oxide, were 92% (0.23 eV) off in r²SCAN, which misses that bar, though the sources themselves scatter by 0.1 to 0.3 eV. The shifts of metal–metal bonds in GaSe and InSe had the right sign and were 33% too small, but are too few for a test. No shift at a vacancy or a hydride was checked.", "series": "XPS shifts: oxygen vacancies in amorphous In–Ga–Zn oxide (In:Ga:Zn = 1:2:1)", "cell": {"name": "cell 1, site 142", "atoms_with_no_defect": "In18 Ga36 Zn18 O99", "side_Å": 12.86, "film's_density_g/cm³": 5.66}, "charge": "+2", "metals_about_the_vacant_site_in_the_perfect_film": "InGa2", "atoms_within_4_Å_of_the_defect_or_described_below,_by_their_numbers_in_this_cell,_xyz_in_Å": "the vacant site: 0.00 0.00 0.00; O 167: 1.35 -0.39 -0.47; Ga 33: -0.03 -1.46 -1.30; O 94: -1.69 -1.28 -0.63; In 8: 0.21 2.41 0.27; Ga 36: 2.34 -0.18 1.11; Zn 54: -2.43 0.51 -0.83; O 110: 1.51 1.40 1.62; O 95: -1.21 2.11 -1.23; O 165: 0.29 -0.75 -2.99; In 6: 2.09 0.24 -2.35; O 102: -0.92 2.40 2.05; O 79: 1.86 -0.99 2.80; In 16: 0.13 1.08 3.34; O 122: 0.48 -3.22 -1.42; O 91: 1.42 2.28 -2.38; O 155: -1.10 -0.61 3.52; O 108: -3.54 1.42 0.58; O 106: -2.31 -2.71 1.82", "about_this_form": ["The film doesn't go back once this defect is undone, so its changes include a lasting rearrangement."], "atoms": [{"line": "O 1s of atom 110", "is": "the most changed O within 4 Å", "neighbours_(and_how_many_O_each_metal_has)": "Ga at 1.86 Å (4 O), In at 2.13 Å (5 O), In at 2.23 Å (5 O), In at 2.31 Å (6 O)", "from_the_defect_Å": 2.62, "in_the_perfect_film": "Ga at 1.79 Å (4 O), In at 2.10 Å (5 O), In at 2.20 Å (6 O)", "moved_from_there_Å": 0.23, "initial-state_shift_in_r²SCAN_eV": 0.44, "of_which_the_change_from_the_perfect_film_eV": 0.7, "shift_with_the_hole_eV": {"r²SCAN": 0.21, "LAK": 0.19, "HSE06": 0.26}}, {"line": "Ga 2p of atom 36", "is": "the most changed metal within 4 Å", "neighbours": "O at 1.86, 1.87, 1.88 and 1.93 Å; nearest metal Ga at 2.89 Å", "from_the_defect_Å": 2.59, "in_the_perfect_film": "O at 1.79, 1.83, 1.90 and 1.90 Å; nearest metal In at 3.16 Å", "moved_from_there_Å": 0.67, "initial-state_shift_in_r²SCAN_eV": 0.64, "of_which_the_change_from_the_perfect_film_eV": 0.33, "shift_with_the_hole_eV": {"r²SCAN": 0.54, "LAK": 0.6, "HSE06": 0.55}}], "other_atoms_within_4_Å": {"columns": "the atom (and its neighbours), its distance from the defect in Å, its initial-state shift in r²SCAN, and the change in that from the perfect film, in eV", "rows": ["O 167 (InGa2, was In2Ga) 1.48 0.86 0.39", "Ga 33 (4 O) 1.95 0.09 0.09", "O 94 (InGaZn) 2.21 0.12 0.41", "In 8 (5 O) 2.44 0.47 0.07", "Zn 54 (4 O, was 5 O) 2.62 0.00 -0.02", "O 95 (InGaZn, was InGa2Zn) 2.72 -0.03 0.02", "O 165 (InGa2) 3.09 0.17 -0.19", "In 6 (6 O, was 5 O) 3.16 0.58 0.06", "O 102 (In3) 3.29 -0.39 -0.26", "O 79 (InGa2) 3.50 0.54 -0.17", "In 16 (5 O) 3.52 0.27 -0.01", "O 122 (Ga2Zn) 3.55 0.17 0.05", "O 91 (InGa2) 3.59 0.51 0.30", "O 155 (InGa2) 3.74 0.40 -0.17", "O 108 (In2GaZn) 3.86 -0.15 -0.14", "O 106 (In2Ga) 3.99 -0.44 -0.07"]}, "initial-state_shifts_in_r²SCAN_of_the_cell's_98_O": {"mean_change_from_the_perfect_film_of_the_12_within_4_Å_eV": 0.07, "greatest_eV": {"here": 0.88, "at_the_same_sites_in_the_perfect_film": 0.74}, "number_over_+0.8_eV": {"here": 4, "at_the_same_sites_in_the_perfect_film": 0}}, "rough_addition_to_the_shifts_beside_the_defect_if_it_were_alone,_with_no_background_or_free_carriers,_as_a_point_charge_in_the_film's_calculated_static_permittivity_eV": 0.43, "mean_seconds_for_one_hole_on_16_vCPUs,_with_the_last_two_starting_from_r²SCAN's_orbitals": {"the start in PBEsol": 330, "r²SCAN": 582, "LAK": 528, "HSE06": 2934}, "run_times": ["r²SCAN ground state, with core levels and field gradients, in VASP, 2 runs (170 to 171 atoms): 694 to 716 s each on 16 vCPUs (AMD EPYC).", "single points with a core hole in r²SCAN, then LAK, then HSE06, in VASP, 2 runs (170 atoms): 3,754 to 4,999 s each on 16 vCPUs (AMD EPYC, Intel Xeon).", "LAK ground state, with core levels and field gradients, in VASP (170 atoms): 752 s on 16 vCPUs (AMD EPYC).", "HSE06 ground state, with core levels and field gradients, in VASP (170 atoms): 2,775 s on 16 vCPUs (Intel Xeon)."]}